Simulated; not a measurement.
{"material": "amorphous Ge₃₇As₂₄Sb₈Te₃₁", "family": "selector and phase-change alloys", "design": {"base": "Ge", "second": "Sb", "second_percent": 8, "third": "Te", "third_percent": 31, "fourth": "As", "fourth_percent": 24}, "nominal_atomic_percent": {"As": 24.0, "Ge": 37.0, "Sb": 8.0, "Te": 31.0}, "method": "One cell of this glass, which learned potentials quenched from the melt and DFT then relaxed. One cell's values scatter about the glass's. The melts were cooled under a load, which was chosen to bring six trial glasses near their measured densities. So fast a quench leaves more disorder than a real glass has, and the composition may really crystallise or unmix. VASP then calculated the cells in r²SCAN+rVV10 at one k-point, without spin. A cell counts as relaxed if no force is over 0.15 eV/Å. A learned potential proposes how the ions follow a strain or a field, and directions in which it slides are pinned. That can leave one cell's modulus a fifth too high. The moduli are Voigt's averages, an upper bound. Neighbours are counted within 0.4 Å of the sum of their covalent radii but not across four-membered rings, and their means are over the atoms. The mean bond length averages each kind of bond's median. The formation energy is from the elements' crystals and molecules, whose runs had their own cutoff and k-meshes, with no correction. The electrons' responses are plain r²SCAN's. The spectrum is of independent electrons on a finer mesh, with the empty bands raised by HSE06's shift. Tauc's line is fitted where α is 100,000 to 400,000 per cm. The index is at 1550 nm, from that spectrum alone. The index leaves out the defects' absorption, below the Tauc gap or under 0.25 eV in r²SCAN. A nearly gapless cell's index can be a fifth from the others'.", "check_against_measurements": {"summary": "Against measurements on chalcogenide films and glasses, this method's mean error, and its root-mean-square error in a change, were: density 3% low and 4% (32 cases, and 1 with no value); Young's modulus 14% low and 20% (32 cases); index 7% high and 11% (18 cases); dielectric constant κ 4% high and 24% (8 cases, and 2 with no value); Tauc gap 22% low and 29% (27 cases). Over amorphous materials of all sorts, they were 1% high and 2% for 50 bond lengths, and 1% high and 13% for 53 coordination numbers. Between like materials the Tauc gap did no better than predicting no change. There were too few cases to judge dielectric constant κ. No formation energy or thermal conductivity was compared.", "properties": {"density": {"bar": "met", "least_change_taken_as_resolved": "10%"}, "Young's modulus": {"bar": "missed, with an error in a change of 20%, against a bar of 13% and 44% for predicting no change", "least_change_taken_as_resolved": "22%"}, "refractive index": {"bar": "missed, with an error in a change of 11%, against a bar of 3.5% and 22% for predicting no change", "least_change_taken_as_resolved": "13%"}, "mean bond length": {"bar": "missed, with an error in a change of 2.7% among films, against a bar of 2% and 22% for predicting no change", "least_change_taken_as_resolved": "4%"}, "mean coordination number": {"bar": "missed, with an error in a change of 13% (15% among films), against a bar of 10% and 69% for predicting no change", "least_change_taken_as_resolved": "17%"}}, "failed": {"Tauc gap, between like materials": "an error in a change of 29%, against a bar of 9% and 24% for predicting no change"}}, "atoms_in_the_cell": {"As": 24, "Ge": 37, "Sb": 8, "Te": 31}, "density_g_per_cm3": 5.302, "youngs_modulus_gpa": 29.677, "mean_coordination": 3.14, "mean_bond_length_angstrom": 2.613, "formation_energy_ev_per_atom": 0.087, "refractive_index": 4.616, "tauc_gap_ev": 0.498, "bulk_modulus_gpa": 24.505, "shear_modulus_gpa": 11.43, "hse06_gap_between_levels_at_gamma_ev": 0.594, "failures": ["It gave no response to a field. The electrons didn't reach self-consistency."], "structure_from_the_learned_potential": {"cubic_cell_side_angstrom": 14.347, "positions_angstrom": {"As": [[11.368, 13.059, 5.121], [2.993, 1.192, 4.57], [12.161, 4.565, 14.262], [4.549, 9.764, 9.908], [7.267, 0.226, 1.926], [3.489, 0.428, 8.849], [8.649, 11.112, 3.054], [6.101, 3.008, 7.252], [13.677, 1.123, 4.372], [14.264, 2.176, 11.279], [14.304, 8.306, 6.444], [6.623, 4.908, 3.442], [2.915, 6.713, 12.627], [10.211, 13.336, 8.575], [6.154, 11.104, 2.87], [13.395, 11.534, 8.424], [8.071, 2.152, 6.01], [9.072, 12.823, 1.327], [1.866, 3.531, 14.172], [8.564, 11.125, 13.949], [1.549, 8.577, 2.838], [8.941, 12.413, 5.11], [1.13, 2.797, 3.899], [0.725, 9.717, 14.066]], "Ge": [[8.285, 12.979, 12.305], [12.653, 7.817, 2.489], [0.605, 10.08, 11.613], [3.74, 7.724, 2.249], [4.19, 8.086, 14.256], [7.405, 4.458, 0.868], [1.393, 1.855, 1.582], [1.092, 0.676, 8.187], [0.828, 7.275, 13.879], [7.576, 0.104, 4.572], [12.772, 11.408, 3.984], [12.763, 4.068, 7.384], [6.473, 10.354, 0.566], [9.538, 1.631, 8.079], [11.316, 11.671, 7.144], [5.725, 4.936, 5.75], [11.581, 14.261, 10.512], [11.549, 3.517, 10.105], [12.826, 9.483, 0.64], [10.64, 3.789, 12.481], [7.534, 4.279, 10.678], [8.202, 12.576, 9.774], [4.53, 7.924, 8.087], [2.006, 7.981, 5.125], [4.329, 1.362, 6.686], [6.703, 1.954, 11.675], [13.903, 13.633, 9.669], [1.098, 0.15, 5.713], [8.868, 3.888, 4.374], [2.608, 8.59, 10.956], [7.514, 7.288, 4.029], [12.986, 6.455, 12.921], [5.529, 8.788, 3.611], [5.288, 0.649, 0.457], [8.536, 2.226, 1.158], [12.696, 9.043, 4.689], [13.886, 3.001, 13.558]], "Sb": [[3.747, 5.069, 2.609], [12.476, 9.936, 10.468], [2.252, 1.404, 12.478], [6.415, 8.486, 11.286], [1.1, 4.44, 10.464], [10.407, 6.085, 5.035], [0.484, 6.242, 2.046], [1.2, 10.528, 7.281]], "Te": [[10.614, 9.182, 6.356], [5.472, 13.468, 5.834], [12.917, 5.916, 10.302], [3.102, 5.505, 5.379], [7.15, 10.933, 7.998], [3.919, 2.567, 10.391], [7.19, 0.662, 9.275], [6.76, 7.714, 0.542], [8.552, 9.098, 9.528], [13.494, 0.858, 0.637], [4.184, 10.65, 13.703], [2.983, 14.089, 1.331], [1.45, 12.549, 11.186], [5.232, 3.282, 14.214], [12.358, 11.889, 1.475], [1.887, 7.32, 8.785], [9.423, 4.62, 8.813], [10.307, 6.759, 2.268], [7.094, 6.877, 6.739], [8.687, 5.51, 12.729], [0.976, 11.986, 4.755], [10.426, 2.328, 2.927], [5.59, 13.636, 12.556], [4.029, 9.576, 5.779], [13.088, 5.157, 4.941], [11.194, 8.392, 13.225], [11.571, 12.085, 12.086], [9.493, 1.464, 13.139], [1.027, 3.364, 7.776], [12.111, 1.657, 6.545], [5.528, 5.957, 10.302]]}}, "structure_relaxed_by_dft": {"cubic_cell_side_angstrom": 14.34, "positions_angstrom": {"As": [[11.435, 13.121, 5.129], [3.053, 1.097, 4.548], [12.117, 4.646, 14.307], [4.544, 9.681, 9.693], [7.061, 0.198, 1.917], [3.55, 0.281, 8.764], [8.662, 11.149, 3.097], [6.095, 3.044, 7.225], [13.71, 1.113, 4.423], [14.106, 2.154, 11.285], [14.252, 8.266, 6.281], [6.875, 5.078, 3.545], [3.004, 6.725, 12.56], [10.205, 13.414, 8.539], [6.167, 11.184, 2.907], [13.416, 11.468, 8.463], [8.073, 2.198, 6.053], [9.046, 12.964, 1.437], [1.717, 3.515, 14.128], [8.602, 11.326, 13.975], [1.63, 8.565, 2.733], [9.012, 12.473, 5.155], [1.218, 2.756, 3.949], [0.758, 9.693, 14.168]], "Ge": [[8.144, 13.124, 12.274], [12.703, 7.668, 2.58], [0.676, 10.096, 11.721], [3.868, 7.75, 2.234], [4.279, 8.099, 14.212], [7.235, 4.445, 0.781], [1.383, 1.829, 1.595], [1.173, 0.606, 8.128], [0.948, 7.271, 13.839], [7.72, 0.211, 4.499], [12.805, 11.478, 3.956], [12.879, 4.137, 7.289], [6.513, 10.506, 0.555], [9.564, 1.825, 8.094], [11.352, 11.74, 7.167], [5.761, 5.028, 5.743], [11.65, 14.263, 10.454], [11.517, 3.46, 10.208], [12.829, 9.416, 0.766], [10.578, 3.854, 12.549], [7.437, 4.172, 10.672], [8.271, 12.52, 9.789], [4.286, 7.79, 7.916], [2.005, 8.043, 5.026], [4.421, 1.296, 6.635], [6.448, 1.822, 11.6], [13.951, 13.587, 9.6], [1.149, 0.035, 5.681], [8.91, 3.931, 4.464], [2.65, 8.655, 10.983], [7.66, 7.463, 4.324], [13.046, 6.463, 12.926], [5.629, 8.84, 3.644], [5.222, 0.529, 0.209], [8.379, 2.208, 1.163], [12.605, 9.113, 4.648], [13.73, 2.984, 13.578]], "Sb": [[3.57, 5.121, 2.584], [12.551, 9.849, 10.516], [2.088, 1.323, 12.532], [6.187, 8.248, 11.168], [1.048, 4.381, 10.51], [10.509, 6.04, 5.084], [0.775, 6.12, 1.94], [1.19, 10.303, 7.42]], "Te": [[10.647, 9.289, 6.449], [5.649, 13.456, 5.795], [12.843, 5.842, 10.297], [3.08, 5.554, 5.406], [7.277, 10.756, 8.018], [3.861, 2.399, 10.396], [7.237, 0.664, 9.272], [6.887, 7.896, 0.442], [8.533, 8.96, 9.73], [13.4, 0.902, 0.748], [4.18, 10.676, 13.672], [2.92, 14.024, 1.276], [1.506, 12.548, 11.159], [5.032, 3.266, 14.237], [12.29, 11.869, 1.446], [1.429, 7.558, 8.964], [9.423, 4.638, 8.863], [10.256, 6.726, 2.337], [6.925, 7.01, 6.951], [8.591, 5.568, 12.654], [1.032, 11.895, 4.787], [10.332, 2.403, 2.878], [5.414, 13.451, 12.18], [4.002, 9.637, 5.739], [13.074, 4.925, 4.699], [11.297, 8.433, 13.164], [11.672, 12.11, 12.023], [9.55, 1.516, 13.226], [1.167, 3.35, 7.817], [12.15, 1.665, 6.627], [5.347, 5.706, 10.092]]}}, "run_times": ["melt and quench on a learned NEP in LAMMPS, and an anneal on PET-MAD-S 1.6, 6 runs (100 atoms): 1,301 to 1,464 s each on 4 vCPUs (AMD EPYC).", "r²SCAN+rVV10 relaxation in VASP, 6 runs (100 atoms): 488 to 1,061 s each on 16 vCPUs (AMD EPYC, Intel Xeon).", "r²SCAN response to a field in VASP, 2 runs (100 atoms): 2,484 to 2,853 s each on 16 vCPUs (AMD EPYC, Intel Xeon).", "r²SCAN+rVV10 force constants in VASP, 2 runs (100 atoms): 497 to 1,108 s each on 16 vCPUs (AMD EPYC).", "r²SCAN+rVV10 elastic constants in VASP, 6 runs (100 atoms): 685 to 943 s each on 16 vCPUs (AMD EPYC, Intel Xeon).", "HSE06 levels in VASP, 4 runs (100 atoms): 167 to 310 s each on 16 vCPUs (AMD EPYC).", "r²SCAN optical spectrum in VASP, 4 runs (100 atoms): 441 to 813 s each on 16 vCPUs (AMD EPYC, Intel Xeon).", "r²SCAN response to a field in VASP, with no result, 2 runs: 86 to 7,059 s each on 16 vCPUs (AMD EPYC)."]}